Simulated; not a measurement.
{"formula": "Cr5Rh6Sn", "space_group": "Immm", "property": "orbital make-up of the electronic states", "method": {"name": "r²SCAN, with Löwdin's projections of the states", "program": "our DFT code", "known_error": "In our tests on 61 crystals, our DFT code and VASP agreed within 0.05 eV on a centre and 1 point on a share nine times in ten, but another choice of orbitals often changes a share by 10 to 60% of itself, and typically moves a centre by 0.1 eV, or by 0.3 for an early metal's d and 0.7 for a metal's p."}, "notes": ["Our DFT code projects the states on free atoms' orbitals, made orthogonal by Löwdin's method, and our own script averages over energy, so counts and shares are approximate.", "A shell's centre is the mean energy of the middle 80% of its filled states, over all its element's atoms, and its marks are the means around their 10% and 90% points. Its count includes its share of the bonds, so a formally empty shell has one too.", "Energies are from the Fermi level, and states are counted down to −12 eV, or −17 for Cr 3d, Sn 5s and Sn 5p. A shell may have gaps between its marks, so its centre is a mean and needn't be a level. Weight in a distant band can pull a mark far out, and the centre too.", "Densities of states are of both spins, and are converged to about 5%, except beside narrow peaks and in dips. Those at the Fermi level are averaged over about 0.1 eV, so beside a steep edge they take in its tail.", "The rest of the states lies in shells that aren't named, such as most elements' outer s, or in no orbital, as between the atoms. Most metals' empty p shells aren't projected on, so their neighbours' counts and shares take in part of that weight.", "These states are calculated without spin–orbit coupling, which would split Sn 5p.", "The remaining notes are on the crystal's structure and ground state.", "r²SCAN puts the magnetic metals Cr, Fe and Co too low in energy beside many of their compounds, so one that has been made can seem unstable, most of all where that element is among its competing phases.", "r²SCAN can give a metal moments that are too large, or that the real one lacks, and can choose the wrong order.", "r²SCAN's large moments on Cr made several metals' volumes over 5% too large in our tests."], "structure": {"cell": {"a": 3.92, "b": 7.322, "c": 11.811}, "sites": [["Cr", "2a", 0, 0, 0], ["Cr", "4i", 0, 0, 0.3237], ["Cr", "4j", 0.5, 0, 0.1657], ["Rh", "4h", 0, 0.256, 0.5], ["Rh", "8l", 0, 0.2474, 0.1683], ["Sn", "2d", 0.5, 0, 0.5]], "relaxed_in": "r²SCAN", "starting_structure": "a calculated one from the Alexandria database"}, "values": {"filled_shells": {"Cr 3d": {"electrons_per_atom": 4.9, "centre_eV": -1.92, "lower_mark_eV": -4.2, "upper_mark_eV": -0.4}, "Rh 4d": {"electrons_per_atom": 8.3, "centre_eV": -2.72, "lower_mark_eV": -4.6, "upper_mark_eV": -0.8}, "Sn 5s": {"electrons_per_atom": 1.3, "centre_eV": -8.27, "lower_mark_eV": -9.7, "upper_mark_eV": -1.6}, "Sn 5p": {"electrons_per_atom": 2.8, "centre_eV": -4.06, "lower_mark_eV": -6.0, "upper_mark_eV": -0.8}}, "states_at_the_fermi_level_per_eV_per_atom": 0.82, "mean_states_per_eV_per_atom_in_ranges_from_the_fermi_level": {"−1.5 to 0 eV": 1.39, "−0.3 to 0 eV": 0.92, "0 to 0.3 eV": 0.73, "0 to 1.5 eV": 0.52}, "shares_at_the_fermi_level_percent": {"Cr 3d": 40, "Rh 4d": 38, "Sn 5p": 3, "Sn 5s": 1, "the rest": 18}, "states_at_the_fermi_level_per_eV_per_atom_of_its_element": {"Cr 3d": 0.79, "Rh 4d": 0.63, "Sn 5s": 0.066, "Sn 5p": 0.3}}, "ground_state": {"method": "r²SCAN", "program": "our DFT code", "energy_above_hull_meV_per_atom": 29, "magnetic_order": "antiferromagnetic"}, "notes_on_the_results": {"notes": ["Within 1.5 eV of the Fermi level the density of states, per eV and atom and averaged over about 0.1 eV, is highest (1.83) at −0.80 eV. Within 1.5 eV of the Fermi level it is lowest (0.15) at +1.45 eV."]}, "run_times": {"this_property": ["Our DFT code, r²SCAN single point with density of states (24 atoms, 135 k-points, 918-point k-mesh for the density of states, spin-polarised): 1.8 min on 16 vCPUs (AMD EPYC)."]}}